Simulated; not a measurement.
{"formula": "TmRu2", "space_group": "P6_3/mmc", "property": "plasma frequency and Fermi velocity", "method": {"name": "r²SCAN", "program": "Our DFT code and BoltzTraP2 26.3.1", "known_error": "In our tests on 28 metals, its plasma frequencies missed the measured ones by 13% in the median and were mostly too high, most of all in the magnets Fe and FeSn, at 1.7 and 2.6 times the measured."}, "notes": ["BoltzTraP2 interpolated the bands from 105 irreducible k-points. The sums over the Fermi surface are at 300 K, without spin–orbit coupling. The plasma frequency is Drude's, unscreened. All electrons are taken to have one mean free path λ, which isn't calculated. Correlations that make electrons heavier are left out.", "These are the figures of the magnetic order that is given, and can change much with that order.", "The remaining notes are on the crystal's structure and ground state.", "Tm is calculated as trivalent, with its 4f electrons held in the core, so their moment and levels are left out. Its PAW file is pslibrary's, regenerated with an added f projector that was set by agreement with VASP."], "caution": "The crystal's structure or ground state is in some doubt; see the notes after the results.", "structure": {"cell": {"a": 5.182, "c": 8.835}, "sites": [["Tm", "4f", "1/3", "2/3", 0.0676], ["Ru", "2a", 0, 0, 0], ["Ru", "6h", 0.8289, 0.6578, 0.25]], "relaxed_in": "r²SCAN", "starting_structure": "a calculated one from the Materials Project"}, "values": {"plasma_frequency_eV": 3.93, "rms_fermi_velocity_1e5_m_per_s": 3.19, "resistivity_times_mean_free_path_1e-16_ohm_m2": 11.1, "lowest_plasma_frequency_eV": 3.59, "highest_plasma_frequency_eV": 4.54, "resistivity_times_mean_free_path_along_best_axis_1e-16_ohm_m2": 7.61, "resistivity_times_mean_free_path_along_worst_axis_1e-16_ohm_m2": 14.4, "spin_polarisation_of_current_percent": 1}, "ground_state": {"method": "r²SCAN", "program": "our DFT code", "energy_above_hull_meV_per_atom": 0, "magnetic_order_without_4f_moments": "ferromagnetic", "kind_of_order_is_decided_in_this_method": false}, "notes_on_the_results": {"notes": ["The plasma frequency is 3.59 eV in the ab plane and 4.54 along c, with a root mean square of 3.93.", "The resistivity times λ is 14.4 × 10⁻¹⁶ Ω m² in the ab plane and 7.61 along c, with a harmonic mean of 11.1.", "The mean plasma frequency is 2.79 eV for the majority spin and 2.77 eV for the minority spin, which add in squares. In these sums the two spins have 0.42 and 0.58 states per eV and atom, with root-mean-square velocities of 3.48 and 2.95 × 10⁵ m/s. With one relaxation time, the current's spin polarisation is 1%, in favour of the majority spin.", "The remaining notes are on the crystal's structure and ground state.", "Learned potentials relaxed some other structures of this formula and put them higher, and DFT didn't calculate them, so one may still be lower.", "DFT often gives a metal weak moments, outside its 4f shells, that the real one lacks, so this one's may not be real."]}, "run_times": {"this_property": ["Our DFT code, r²SCAN single point with band energies, 3 runs (12 atoms, 600 k-points, spin-polarised): from 19 s (bands at 105 k-points) to 64 s (bands at 320 k-points) on 16 vCPUs (AMD EPYC), summing to 1.8 min.", "BoltzTraP2, band interpolation and Boltzmann transport, 2 runs (12 atoms, 32 bands): 11 s (48 irreducible k-points) and 11 s (105 irreducible k-points) on 4 vCPUs (Intel Xeon).", "Together these used 30 vCPU-minutes."]}}